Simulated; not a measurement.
{"subject": "A step of wet etching: the Si–H bond of SiH(SiH₃)₂–H, attacked in water by HO₂⁻, as an oxidant, with 2 further water molecules", "context": "The cluster is a free molecule that stands for one site of silicon, with no lattice to hold it. The etchant is met in the SC-1 clean. Clusters and etchants are crossed systematically, so this needn't be a workable etch, and one step's rate isn't a film's etch rate.", "cluster_smiles": "[SiH3][SiH:1]([SiH3])[H:2]", "etchant_smiles": "[O-:3][OH:4]", "numbered_atoms": "1 is the centre, 2 leaves it, and 3 or an atom like it attacks, and parts from 4. Protons on N, O, S and halogens are free to move, so the names are of the starting forms.", "total_charge": -1, "method": {"search": "A learned potential (OrbMol-v2), with a correction for the solvent that we fitted to DFT, searched at random for the complexes, intermediates and saddles, with protons passing directly or by way of the other molecules. It kept only paths on which the named etchant breaks the named bond, though a water may bind the centre too, and which leave the cluster's other bonds whole. So an attack by another of the molecules, on another bond or on a capping group may be faster. Most of that search ran on a quicker network that we taught to copy the potential, which then refined the lowest. All structures are closed shells, so no path by way of radicals, or of the solid's own electrons and holes, was searched.", "structures_and_vibrations": "B3LYP-D4 in PySCF, in a C-PCM continuum of water with SMD's radii (but at least 2 Å for metals), then converged the lowest candidates, followed each saddle downhill to both its ends by relaxations in short steps, and gave the vibrations, by differences of its forces. Its basis is def2-SVP on H to F, and def2-TZVP on heavier atoms without the main groups' f functions, with diffuse functions on N, chalcogens and halogens. Every structure, vibration and energy here is from DFT or beyond. ", "energies": "Final energies are single points by PySCF, in the def2-TZVPD basis with density fitting, in SMD's continuum of water at 25 °C, with SMD18's radii for Br and I and at least 2 Å for each metal. Elements past Kr have def2's scalar-relativistic core potentials, and there is no other relativity, no spin–orbit coupling and no counterpoise correction. The second continuum is C-PCM, with 1.2 times the van der Waals radii (1.32 Å for H, and at least 2.4 Å for metals) and no surface tensions. The values in a vacuum are on the same structures. There most ions with two or more negative charges don't bind their last electrons, which only the basis holds in. CCSD(T) is a composite estimate of its basis limit in a vacuum, with ωB97M-V's solvation energy added: Hartree–Fock in quadruple zeta, MP2's correlation extrapolated from triple and quadruple zeta (both by PySCF), and Psi4's DLPNO-CCSD(T) less its local MP2 in triple zeta, with its normal cut-offs, but for a tight one on pairs and looser ones on triples. The bases are jun-cc-pV(n+d)Z for H, B to F and Al to Cl, cc-pwCVnZ for the d block, and aug-cc-pwCVnZ less its highest diffuse shell for the heavier p block, with core potentials from Cu on. The d block's outer cores and the heavier p block's d shells are correlated, and other cores are frozen. On 14 small reactions of ours, the local approximation was 0.014 eV (0.6% of their mean size) from canonical CCSD(T) on average, and at most 0.04 eV (3%), and bound every complex a little too weakly.", "charges_and_bond_orders": "Charges, Wiberg's bond orders (both in intrinsic atomic orbitals) and frontier levels are ωB97M-V's in SMD. Atoms are numbered by their lines in that point's own structure, and angles are in degrees.", "free_energies": "A free energy adds to each method's energy the zero-point and thermal terms of a rigid rotor and harmonic oscillator, with Grimme's free-rotor entropy for soft modes, at 1 mol/L. Each state is the lowest arrangement that was found for it, with no symmetry number or entropy of conformers, so values are for one bond. Changes of conformer and of hydrogen bonds, the moves of protons away from an intermediate's centre or within the reactants' and products' complexes, and a metal's uptake of water are all taken to be fast.", "barriers_and_rates": "The barrier is the largest rise in free energy along the path, from the separate reactants, their complex, or any intermediate that is reached before that rise's top. B3LYP-D4, with estimated thermal terms, judges which minima off the path are so reached. But where such a minimum seemed deep enough to raise the barrier, and its way in lay within about 30 kJ/mol of that top, ωB97M-V at 25 °C settles it for all methods. Every method's barrier is along the path that is lowest by ωB97M-V, which needn't be its own lowest. Rates are Eyring's, with no tunnelling or recrossing. The continuum is that of pure water at 25 °C at every temperature, which is a rough stand-in for a hot or concentrated bath, and its own entropy is counted in the energy. Bringing molecules together costs a gas's entropy here, so a barrier from the separate reactants probably grows too fast with temperature, by roughly 15 kJ/mol in 100 K, and these rates give no reliable activation energy."}, "known_errors": "These calculations missed their check against measurements, in every method. On 31 measured rates of molecules in water, ωB97M-V's barriers are 13 kJ/mol (17%) off on average, which is over a hundredfold in rate. It orders 49 of 53 clearly different pairs of molecules' rates rightly, but its differences are about as far off as the measured ones are large. Against 19 etch rates of Si, Ge and their compounds, each taken as one site's barrier, it's 27 kJ/mol (30%) off, and orders only 16 of 21 clear pairs rightly, so it doesn't predict selectivities. Its 22 activation energies are 30 kJ/mol (51%) too low on average. No molecule tested an oxidation, fluoride's attack on Si, or any bond of Si or Ge but Si–O, and nothing tested HfO₂, ZrO₂, a low-k film or any III–V compound but AlN. For Si–Si and Si–H bonds, ωB97M-V's barriers are 4 kJ/mol (5%) off on average against five etch rates of silicon, in baths with no oxidant. In our oxidations by peroxides, ωB97M-V is on average 14 kJ/mol (about 12% of the barrier) above CCSD(T) at 100 highest saddles whose O–O is over 1.7 Å, by up to 49, but on average level with it at 292 shorter ones. So a barrier with a long O–O is probably too high, and its choice between two mechanisms with unlike O–O lengths is unreliable. The products' complex is the lowest oxidised form that was found, which may lie further steps beyond the last saddle. In our own tests, three new searches in place of the one, with an earlier and less thorough way of following them up, moved 102 barriers by 4 kJ/mol (6%) on average, 13 of them by over 10, and by at most 26. Converging and vibrating the structures again in a triple-zeta basis on every atom moved 21 smaller cases' barriers by 1.2 kJ/mol (1.4%) on average, and by at most 4. The forces leave out the grid's response. Adding it, on a finer grid, moved 34 structures' free energies by 0.3 kJ/mol on average (0.4% of a typical barrier), and by at most 3.", "separate_reactants": {"about": "The zero of every level is the cluster alone at 1 mol/L, and the etchant together with its waters at 1 mol/L, each in the continuum.", "cluster": {"centre": "Si2", "centre's_charge": 0.2, "centre's_neighbours": [{"atoms": "Si2–H7", "group": "H, which leaves", "length_ang": 1.489, "bond_order": 0.96, "charge": -0.11}, {"atoms": "Si2–Si1", "group": "SiH₃", "length_ang": 2.347, "bond_order": 1.01, "charge": 0.4, "angle_from_the_leaving_atom": 110}, {"atoms": "Si2–Si3", "group": "SiH₃", "length_ang": 2.348, "bond_order": 1.01, "charge": 0.4, "angle_from_the_leaving_atom": 110}, {"atoms": "Si2–H8", "group": "H", "length_ang": 1.489, "bond_order": 0.96, "charge": -0.11, "angle_from_the_leaving_atom": 108}], "highest_filled_eV": -9.796, "lowest_empty_eV": 1.121}, "etchant_with_its_waters": {"molecules": "HO₂⁻ + 2 H₂O", "highest_filled_eV": -8.698}}, "mechanism": "oxidation in several steps", "lowest_path_found": [{"point": "the reactants' complex", "molecules": "Si₃H₈ + HO₂⁻ + 2 H₂O", "free_energy_at_25_C_kJ_per_mol": {"ωB97M-V": 28.2, "PBE0-D3(BJ)": 32.9, "r²SCAN-D4": 28.6, "LC-ωPBE-D3(BJ)": 33.0, "CCSD(T)": 32.2, "ωB97M-V in C-PCM": 26.3}, "energy_without_thermal_terms_by_ωB97M-V_kJ_per_mol": -28.4, "centre": "Si2", "centre's_charge": 0.22, "centre's_neighbours": [{"atoms": "Si2–H4", "group": "H, which leaves", "length_ang": 1.499, "bond_order": 0.92, "charge": -0.15}, {"atoms": "Si2–Si1", "group": "SiH₃", "length_ang": 2.338, "bond_order": 1.0, "charge": 0.41, "angle_from_the_leaving_atom": 109}, {"atoms": "Si2–Si3", "group": "SiH₃", "length_ang": 2.34, "bond_order": 1.0, "charge": 0.4, "angle_from_the_leaving_atom": 109}, {"atoms": "Si2–H12", "group": "H", "length_ang": 1.485, "bond_order": 0.96, "charge": -0.12, "angle_from_the_leaving_atom": 105}]}, {"point": "saddle 1", "what": "Between the two ends of its descents, Si2–O5 forms.", "unstable_mode_per_cm": "75i", "that_mode_mostly_changes": ["Si2–O5"], "free_energy_at_25_C_kJ_per_mol": {"ωB97M-V": 31.9, "PBE0-D3(BJ)": 36.7, "r²SCAN-D4": 31.8, "LC-ωPBE-D3(BJ)": 38.5, "CCSD(T)": 37.8, "ωB97M-V in C-PCM": 26.4}, "energy_without_thermal_terms_by_ωB97M-V_kJ_per_mol": -26.2, "centre": "Si2", "centre's_charge": 0.28, "centre's_neighbours": [{"atoms": "Si2–H4", "group": "H, which leaves", "length_ang": 1.532, "bond_order": 0.84, "charge": -0.22}, {"atoms": "Si2–Si1", "group": "SiH₃", "length_ang": 2.347, "bond_order": 0.98, "charge": 0.37, "angle_from_the_leaving_atom": 96}, {"atoms": "Si2–Si3", "group": "SiH₃", "length_ang": 2.342, "bond_order": 0.99, "charge": 0.38, "angle_from_the_leaving_atom": 100}, {"atoms": "Si2–O5", "group": "O(O)", "length_ang": 2.279, "bond_order": 0.17, "charge": -0.54, "hydrogen_bonds_accepted": 2, "angle_from_the_leaving_atom": 178}, {"atoms": "Si2–H12", "group": "H", "length_ang": 1.486, "bond_order": 0.94, "charge": -0.13, "angle_from_the_leaving_atom": 99}]}, {"point": "intermediate 1", "what": "an adduct", "molecules": "Si₃H₉O₂⁻ + 2 H₂O", "free_energy_at_25_C_kJ_per_mol": {"ωB97M-V": 26.6, "PBE0-D3(BJ)": 30.2, "r²SCAN-D4": 23.2, "LC-ωPBE-D3(BJ)": 37.9, "CCSD(T)": 33.1, "ωB97M-V in C-PCM": 18.1}, "energy_without_thermal_terms_by_ωB97M-V_kJ_per_mol": -40.4, "centre": "Si2", "centre's_charge": 0.41, "centre's_neighbours": [{"atoms": "Si2–H4", "group": "H, which leaves", "length_ang": 1.497, "bond_order": 0.9, "charge": -0.17}, {"atoms": "Si2–Si1", "group": "SiH₃", "length_ang": 2.347, "bond_order": 0.96, "charge": 0.33, "angle_from_the_leaving_atom": 118}, {"atoms": "Si2–Si3", "group": "SiH₃", "length_ang": 2.361, "bond_order": 0.93, "charge": 0.33, "angle_from_the_leaving_atom": 123}, {"atoms": "Si2–O6", "group": "O(O)", "length_ang": 1.899, "bond_order": 0.36, "charge": -0.58, "hydrogen_bonds_accepted": 1, "angle_from_the_leaving_atom": 90}, {"atoms": "Si2–H12", "group": "H", "length_ang": 1.585, "bond_order": 0.73, "charge": -0.29, "angle_from_the_leaving_atom": 93}]}, {"point": "saddle 2", "what": "Between the two ends of its descents, H4–O5 forms, Si2–H4 breaks, O5–O6 breaks and H17 moves from O7 to O6.", "unstable_mode_per_cm": "647i", "that_mode_mostly_changes": ["H4–O5", "O5–O6"], "free_energy_at_25_C_kJ_per_mol": {"ωB97M-V": 87.5, "PBE0-D3(BJ)": 72.7, "r²SCAN-D4": 39.3, "LC-ωPBE-D3(BJ)": 112.2, "CCSD(T)": 73.9, "ωB97M-V in C-PCM": 77.4}, "energy_without_thermal_terms_by_ωB97M-V_kJ_per_mol": 30.8, "centre": "Si2", "centre's_charge": 0.52, "centre's_neighbours": [{"atoms": "Si2–H4", "group": "H, which leaves", "length_ang": 1.632, "bond_order": 0.5, "charge": -0.18}, {"atoms": "Si2–Si1", "group": "SiH₃", "length_ang": 2.357, "bond_order": 0.94, "charge": 0.32, "angle_from_the_leaving_atom": 95}, {"atoms": "Si2–Si3", "group": "SiH₃", "length_ang": 2.361, "bond_order": 0.94, "charge": 0.33, "angle_from_the_leaving_atom": 92}, {"atoms": "Si2–O5", "group": "O(O)", "length_ang": 1.738, "bond_order": 0.57, "charge": -0.57, "hydrogen_bonds_accepted": 1, "angle_from_the_leaving_atom": 62}, {"atoms": "Si2–H12", "group": "H", "length_ang": 1.52, "bond_order": 0.79, "charge": -0.23, "angle_from_the_leaving_atom": 157}], "other_changing_bonds": [{"atoms": "H4–O5", "length_ang": 1.729, "bond_order": 0.22}, {"atoms": "O5–O6", "length_ang": 1.702, "bond_order": 0.72}]}, {"point": "the products' complex", "molecules": "Si₃H₇O⁻ + 3 H₂O", "free_energy_at_25_C_kJ_per_mol": {"ωB97M-V": -408.9, "PBE0-D3(BJ)": -406.6, "r²SCAN-D4": -409.2, "LC-ωPBE-D3(BJ)": -408.8, "CCSD(T)": -421.6, "ωB97M-V in C-PCM": -413.7}, "energy_without_thermal_terms_by_ωB97M-V_kJ_per_mol": -464.0, "centre": "Si2", "centre's_charge": 0.73, "centre's_neighbours": [{"atoms": "Si2–H4", "group": "H(O), which leaves", "length_ang": 3.898, "bond_order": 0, "charge": 0.4}, {"atoms": "Si2–Si1", "group": "SiH₃", "length_ang": 2.362, "bond_order": 0.94, "charge": 0.31}, {"atoms": "Si2–Si3", "group": "SiH₃", "length_ang": 2.363, "bond_order": 0.94, "charge": 0.3}, {"atoms": "Si2–O5", "group": "O", "length_ang": 1.618, "bond_order": 0.9, "charge": -1.03, "hydrogen_bonds_accepted": 3}, {"atoms": "Si2–H12", "group": "H", "length_ang": 1.502, "bond_order": 0.88, "charge": -0.19}]}], "barrier": {"at_25_C_kJ_per_mol": {"ωB97M-V": 87.5, "PBE0-D3(BJ)": 72.7, "r²SCAN-D4": 39.3, "LC-ωPBE-D3(BJ)": 112.2, "CCSD(T)": 73.9, "ωB97M-V in C-PCM": 77.4}, "range_over_the_methods_kJ_per_mol": 72.9, "that_range_as_percent_of_ωB97M-V's_barrier": 83, "by_ωB97M-V_it_runs": "from the separate reactants to saddle 2", "its_parts_by_ωB97M-V_kJ_per_mol": {"energy_in_a_vacuum": -63.5, "the_continuum": 94.4, "zero_point_energy": 4.4, "thermal_enthalpy": -1.3, "minus_T_times_entropy": 53.5}, "the_same_rise_by_the_structures'_B3LYP-D4_kJ_per_mol": 86.2}, "rates": [{"celsius": 25, "barrier_by_ωB97M-V_kJ_per_mol": 87.5, "log10_of_the_rate_per_second_with_1_mol_per_L_of_etchant": {"ωB97M-V": -2.5, "PBE0-D3(BJ)": 0.1, "r²SCAN-D4": 5.9, "LC-ωPBE-D3(BJ)": -6.9, "CCSD(T)": -0.1, "ωB97M-V in C-PCM": -0.8}, "log10_of_the_dilute_rate_constant_from_the_separate_reactants_by_ωB97M-V_L_per_mol_s": -2.5}, {"celsius": 80, "barrier_by_ωB97M-V_kJ_per_mol": 97.2, "log10_of_the_rate_per_second_with_1_mol_per_L_of_etchant": {"ωB97M-V": -1.5, "PBE0-D3(BJ)": 0.7, "r²SCAN-D4": 5.6, "LC-ωPBE-D3(BJ)": -5.2, "CCSD(T)": 0.5, "ωB97M-V in C-PCM": 0.0}}], "net_reaction": {"about": "That bond's reaction with the neutral reagent, between separate molecules in the continuum with no explicit water, each at 1 mol/L but for water, which is pure. The path's own products may differ from these, as by taking up water. Against eight measured equilibria, ωB97M-V's net reactions are 28 kJ/mol (109%) too favourable for the four in which HF replaces a borate's OH, and 6 (47%) off on average for the rest.", "smiles": "OO + [SiH3][SiH2][SiH3] >> O + O[SiH]([SiH3])[SiH3]", "free_energy_at_25_C_kJ_per_mol": {"ωB97M-V": -398.8, "PBE0-D3(BJ)": -393.0, "r²SCAN-D4": -395.1, "LC-ωPBE-D3(BJ)": -399.4, "CCSD(T)": -409.6, "ωB97M-V in C-PCM": -396.2}, "energy_without_thermal_terms_by_ωB97M-V_kJ_per_mol": -415.7}, "starts_in_the_search": 8240, "series": ["Si–H, with H or SiH₃ on the centre, in which what changes is the number of SiH₃ groups on the centre", "MH–H with two M′H₃ groups, in which what changes is the elements M and M′", "SiH(SiH₃)₂–H with each etchant"], "structures_ang": {"the separate cluster": ["Si 0.111 -1.782 0.814", "Si -0.860 0.305 0.353", "Si 0.521 1.559 -1.073", "H 0.327 -2.533 -0.451", "H 1.427 -1.596 1.481", "H -0.759 -2.597 1.703", "H -2.189 0.105 -0.289", "H -1.071 1.049 1.626", "H -0.070 2.893 -1.359", "H 0.709 0.839 -2.360", "H 1.854 1.757 -0.445"], "the reactants' complex": ["Si 0.952 0.998 1.911", "Si -0.379 1.714 0.127", "Si -2.366 0.482 0.035", "H -0.715 3.162 0.320", "O 0.393 -0.910 -0.402", "O 0.153 -2.158 0.325", "O 2.942 -0.953 -0.929", "O -0.380 -1.452 -2.835", "H 0.437 -0.273 2.490", "H 2.368 0.793 1.508", "H 0.960 1.991 3.026", "H 0.361 1.651 -1.160", "H -3.546 1.322 0.395", "H -2.338 -0.651 0.997", "H -2.621 -0.058 -1.326", "H -0.129 -1.840 1.200", "H 1.953 -0.924 -0.696", "H 3.377 -0.466 -0.215", "H -0.110 -1.236 -1.881", "H -1.311 -1.194 -2.890"], "saddle 1": ["Si -1.388 -1.054 -1.341", "Si 0.777 -0.149 -1.286", "Si 0.851 2.158 -0.890", "H 1.007 -0.165 -2.801", "O 0.401 -0.211 0.961", "O 1.614 -0.014 1.745", "O -1.452 1.243 2.170", "O -0.044 -2.764 1.562", "H -2.133 -0.414 -2.464", "H -2.201 -0.858 -0.112", "H -1.359 -2.517 -1.629", "H 1.940 -0.974 -0.869", "H 1.492 2.502 0.412", "H 1.588 2.921 -1.939", "H -0.532 2.710 -0.849", "H 1.810 0.930 1.610", "H -2.280 1.037 1.712", "H -0.762 0.687 1.699", "H 0.118 -1.804 1.325", "H 0.551 -3.262 0.984"], "intermediate 1": ["Si 0.797 -1.107 1.566", "Si 0.657 1.157 0.962", "Si 1.769 1.885 -0.989", "H -0.070 2.083 1.887", "O -2.085 0.666 0.694", "O -0.906 1.006 -0.107", "O -2.755 -1.816 -0.416", "O -0.864 -0.790 -2.120", "H 0.893 -1.259 3.050", "H 2.070 -1.671 1.022", "H -0.285 -2.035 1.125", "H 2.034 1.373 1.716", "H 2.985 1.037 -1.175", "H 2.273 3.277 -0.784", "H 1.059 1.894 -2.302", "H -0.803 -0.092 -1.411", "H -2.347 -2.494 0.144", "H -2.329 -0.233 0.360", "H -2.085 -1.639 -1.119", "H -0.007 -1.243 -2.101"], "saddle 2": ["Si -0.663 1.869 -0.877", "Si 0.653 -0.063 -0.576", "Si 2.421 0.152 -2.126", "H 1.552 0.568 0.632", "O 0.718 -0.916 0.937", "O -0.211 -2.341 1.015", "O -2.657 -1.204 1.331", "O -0.863 0.393 2.894", "H 0.104 3.125 -0.633", "H -1.840 1.908 0.041", "H -1.216 1.958 -2.263", "H -0.205 -1.090 -1.295", "H 3.143 1.451 -1.974", "H 1.973 0.065 -3.549", "H 3.452 -0.916 -1.950", "H 0.093 -2.600 1.901", "H -1.788 -1.661 1.169", "H -2.841 -0.725 0.510", "H -0.161 0.037 2.310", "H -1.664 -0.011 2.501"], "the products' complex": ["Si 0.840 -2.436 0.915", "Si 0.199 -0.752 -0.612", "Si 2.187 0.301 -1.333", "H -0.139 3.123 -0.874", "O -0.865 0.291 0.019", "O -1.424 0.095 2.600", "O -3.268 0.569 -1.057", "O -0.212 2.859 0.054", "H 1.803 -3.387 0.289", "H 1.509 -1.859 2.115", "H -0.319 -3.238 1.403", "H -0.339 -1.473 -1.815", "H 1.934 1.366 -2.347", "H 3.121 -0.684 -1.953", "H 2.913 0.940 -0.199", "H -0.586 0.244 3.061", "H -3.343 1.513 -1.258", "H -2.354 0.466 -0.658", "H -0.460 1.888 0.023", "H -1.197 0.175 1.627"]}, "run_times": ["search by a learned potential (OrbMol-v2) plus a model of solvation, 4 runs (9 to 20 atoms): 17 to 1,143 s each on 16 vCPUs (AMD EPYC).", "convergence of saddles, with the descents to their ends, by B3LYP-D4 in C-PCM water, in PySCF, 2 runs (20 atoms): 340 to 528 s each on 8 vCPUs (AMD EPYC).", "relaxation of the lowest candidates by B3LYP-D4 in C-PCM water, in PySCF, 3 runs (20 atoms): 278 to 308 s each on 8 vCPUs (AMD EPYC, Intel Xeon).", "vibrations by B3LYP-D4 in C-PCM water, in PySCF, 5 runs (20 atoms): 254 to 471 s each on 16 vCPUs (AMD EPYC, Intel Xeon).", "relaxation of the lowest candidates by B3LYP-D4 in C-PCM water, in PySCF, 5 runs (3 to 12 atoms): 17 to 125 s each on 4 vCPUs (AMD EPYC).", "vibrations by B3LYP-D4 in C-PCM water, in PySCF, 5 runs (3 to 12 atoms): 7 to 205 s each on 4 vCPUs (AMD EPYC).", "search by a learned potential (OrbMol-v2) plus a model of solvation, 2 runs (3 to 4 atoms): 10 to 60 s each on 4 vCPUs (AMD EPYC).", "def2-TZVPD single points in PySCF, in four functionals in SMD water, and in ωB97M-V also in C-PCM and a vacuum, 10 runs (3 to 20 atoms): 18 to 381 s each on 4 vCPUs (AMD EPYC, Intel Xeon)."]}